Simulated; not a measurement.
{"material": "amorphous SiO₂/largely crystalline HfO₂ with an oxide layer of 50% In and 50% Li, at 3.6×10¹⁴ cations/cm²", "family": "thinner and thicker dipole layers between amorphous silica and largely crystalline hafnia", "design": {"dopant": "Li", "codopant": "In", "share": 50, "cations": 4}, "added_cations_1e14_per_cm2": {"In": 1.81, "Li": 1.81}, "method": "Learned potentials made this structure. NEP89 quenched the two films, and PET-MAD relaxed them, and then, with every mass set to 25 u, melted the middle of the stack at 5000 K, held it at 3200 K for 4.5 ps, cooled it to 1400 K in 9 ps and then to 100 K, and relaxed it. r²SCAN at 500 eV (PAW, Γ point, dipole correction) then relaxed it for up to 12 steps, towards 0.12 eV/Å. Atoms tagged 0 stayed where the potentials put them, and those tagged 2 moved as one body. The undoped stacks' and crystalline oxides' values were calculated beforehand in the DFT code, with the same PAW files. A threshold shift is the vacuum step of a blank, which is the same stack with a layer of HfO₂, less this stack's. The blank's layer has as many cations as this one. What HSE06 adds to the blank is taken from a blank with eight. No cell was tested for whether bonds still join the silica to the hafnia.", "check_against_measurements": "At this dose the method failed its check. With La, Al and Y, mean shifts from the blank were 0.165 V off, where predicting no shift gives 0.166, though the three came out in the measured order. From the stack with no layer, which wasn't the check's zero, they were 0.05 V off. The measured values were interpolated or scaled from other doses, and the other elements and quantities are unchecked at this one. No measured shift was compared for In. No measured shift was compared for Li.", "limits": "There is no silicon channel, gate metal or fixed charge, and the layer was put at the interface by hand. The potentials have no explicit long-range electrostatics. PET-MAD's energies favour large dipoles more than r²SCAN's do, so it probably exaggerates differences between layers. The slab's free faces can set its gap. The melt's height is fixed by an assumed volume for each oxide, which the added thickness mostly repeats.", "note": "This is one small glass. Its step scatters from glass to glass by 0.6 to 1.2 V, depending on the layer, so only the mean of many is a prediction. A state's shares are as the DFT code divides it among the atoms, and another division would give other shares.", "zero_of_the_shifts": "The blank only adds HfO₂ to HfO₂, which should shift nothing, yet its vacuum step lies 0.21 ± 0.05 V from that of the stack with no layer, for an unknown cause. So the zero of these shifts is unsure by about that much, and those from the blank were mostly more negative than the measured ones.", "threshold_shift_of_all_cells_V": {"mean": -0.477, "standard_error": 0.083, "cells": 128, "mean_from_the_stack_with_no_layer": -0.264}, "r2SCAN": {"vacuum_step_hafnia_less_silica_eV": -0.405, "slab_gap_eV": 3.494, "highest_filled_state_shares": {"O": 0.95, "Si": 0.0, "Hf": 0.05, "Li": 0.0, "In": 0.0}, "lowest_empty_state_shares": {"O": 0.53, "Si": 0.03, "Hf": 0.1, "Li": 0.01, "In": 0.32}, "threshold_shift_V": -0.976, "largest_force_left_eV_per_angstrom": 0.106, "dopants": {"In": {"effective_coordination_number": 4.66, "oxygen_bond_angstrom": 2.127, "share_of_its_oxygens_on_Si": 0.25, "share_of_its_oxygens_on_Hf": 0.75}, "Li": {"effective_coordination_number": 2.85, "oxygen_bond_angstrom": 1.947, "share_of_its_oxygens_on_Si": 0.17, "share_of_its_oxygens_on_Hf": 1.0}}, "Si_O_Si_bridges": 45, "oxygens_on_one_Si": 6, "O_O_bonds": 0}, "structure_from_the_learned_potentials": {"cell_angstrom": [10.5, 10.5, 27.0], "elements": "O O Si O O O O O O O Si O O O Si Si O O Si Si O O Si Si O O Si O Si Si O Si Si Si Si Si O Si Si O Si O Si O O O O O Si O O O O O O Si O O O O O O O Si O O Si O O O O O Hf O O Hf O O O O O Hf Hf Hf O Hf O O O O Hf O O O Hf O O Hf Hf O O O O O O O Hf O O O Hf Hf Hf O O O O O O O O Hf O O O Hf Hf Hf O Hf O Hf O O Hf O O O O Hf Hf Hf O O O O O Li O In In Li", "tags": "01011101001011010000100101111100011100000000010100001111011111011111100021121221221111222221221111221121121221112112212122112112122221121122122111111111", "positions_angstrom": [[8.918, 8.432, 8.303], [3.007, 0.129, 12.21], [9.775, 1.052, 7.069], [7.976, 10.384, 10.004], [9.501, 8.607, 11.053], [5.457, 0.537, 10.857], [4.837, 8.443, 7.901], [0.093, 6.592, 12.063], [6.283, 1.078, 8.516], [0.777, 1.049, 6.482], [6.233, 8.256, 11.932], [5.702, 6.305, 5.472], [0.749, 0.249, 10.847], [4.958, 6.477, 9.875], [7.134, 6.383, 6.344], [1.364, 0.087, 12.32], [3.78, 4.45, 5.217], [2.109, 9.531, 5.357], [1.842, 8.138, 6.198], [5.511, 2.351, 7.871], [9.244, 7.961, 13.83], [2.535, 3.349, 7.171], [4.111, 5.93, 5.868], [8.739, 3.378, 10.328], [6.579, 3.515, 7.648], [0.882, 9.099, 12.817], [0.446, 1.435, 9.828], [3.417, 5.719, 11.826], [10.13, 8.073, 12.468], [8.414, 8.829, 9.868], [4.159, 5.885, 7.492], [8.142, 3.76, 7.37], [2.794, 3.078, 8.74], [5.039, 3.312, 12.692], [2.535, 4.357, 11.532], [10.098, 5.088, 12.359], [8.94, 2.442, 6.77], [2.239, 0.499, 6.055], [9.228, 8.556, 6.712], [8.087, 7.658, 5.943], [5.133, 6.892, 8.335], [8.111, 5.044, 6.345], [3.501, 2.99, 5.906], [4.367, 2.756, 8.94], [4.866, 2.257, 6.396], [10.129, 2.594, 10.57], [2.849, 6.98, 5.549], [5.555, 4.255, 11.412], [3.508, 9.333, 8.23], [3.264, 0.193, 7.336], [6.653, 6.576, 7.887], [2.259, 8.384, 7.767], [7.06, 8.128, 10.51], [1.008, 4.324, 12.05], [3.432, 3.22, 12.329], [4.136, 10.132, 11.136], [0.204, 7.961, 6.255], [2.497, 4.199, 9.893], [7.474, 2.358, 10.552], [5.939, 6.688, 12.337], [4.677, 8.752, 11.763], [0.743, 1.157, 13.342], [8.663, 4.085, 8.881], [6.802, 0.964, 10.038], [3.399, 9.782, 9.753], [8.857, 4.556, 11.425], [4.983, 5.786, 11.336], [1.85, 1.856, 9.187], [2.179, 7.07, 14.391], [9.102, 10.183, 6.46], [2.8, 1.732, 5.124], [9.939, 0.973, 8.689], [0.086, 7.91, 21.449], [5.311, 10.083, 18.141], [1.642, 2.914, 17.027], [7.085, 2.662, 21.452], [1.818, 5.109, 18.244], [1.838, 3.955, 21.824], [3.585, 1.187, 20.062], [7.151, 10.438, 16.055], [0.084, 9.161, 19.866], [3.585, 2.661, 21.45], [6.322, 0.367, 14.207], [0.792, 9.721, 16.952], [2.766, 8.621, 16.8], [10.473, 4.011, 17.702], [8.836, 1.516, 21.876], [3.585, 6.438, 20.064], [7.086, 6.437, 20.064], [8.834, 9.205, 21.824], [8.836, 5.324, 20.351], [8.755, 10.417, 18.12], [0.086, 6.439, 20.06], [1.834, 1.514, 21.874], [1.056, 2.075, 15.179], [5.723, 4.163, 13.946], [5.543, 1.834, 13.076], [8.516, 1.43, 16.589], [3.586, 7.911, 21.451], [5.335, 1.515, 21.875], [10.16, 0.452, 15.84], [4.247, 2.193, 17.25], [0.085, 1.188, 20.063], [1.995, 0.171, 18.258], [2.117, 0.248, 15.634], [5.336, 6.765, 21.876], [3.74, 0.352, 17.096], [7.084, 9.16, 19.867], [0.084, 3.912, 19.869], [7.455, 5.305, 15.821], [7.154, 9.273, 17.693], [9.104, 6.892, 15.596], [7.087, 7.91, 21.451], [7.648, 7.695, 16.713], [10.384, 8.086, 16.489], [5.331, 3.955, 21.824], [8.832, 3.957, 21.826], [5.359, 4.89, 18.178], [7.086, 1.188, 20.064], [8.056, 1.521, 14.262], [8.838, 6.764, 21.876], [5.335, 0.074, 20.351], [0.036, 5.492, 16.233], [1.779, 3.768, 14.456], [3.585, 3.911, 19.866], [3.478, 3.915, 17.769], [7.24, 4.15, 17.757], [1.834, 0.075, 20.348], [8.838, 5.274, 18.231], [5.335, 5.325, 20.351], [5.334, 9.205, 21.824], [8.834, 0.076, 20.351], [7.085, 3.91, 19.868], [4.945, 7.663, 15.076], [3.315, 8.629, 14.912], [1.833, 9.205, 21.822], [6.966, 2.778, 16.338], [8.839, 2.73, 18.118], [3.585, 9.159, 19.866], [0.085, 2.661, 21.452], [1.848, 5.445, 15.387], [1.834, 5.325, 20.351], [1.834, 6.764, 21.876], [9.402, 5.034, 13.831], [6.816, 9.318, 13.017], [4.596, 10.358, 15.2], [3.682, 5.12, 16.139], [9.548, 0.289, 13.985], [9.798, 2.965, 15.792], [5.485, 5.763, 15.242], [7.928, 3.634, 14.501], [3.326, 7.87, 18.468]]}, "structure_after_r2SCAN": {"cell_angstrom": [10.5, 10.5, 27.0], "elements": "O O Si O O O O O O O Si O O O Si Si O O Si Si O O Si Si O O Si O Si Si O Si Si Si Si Si O Si Si O Si O Si O O O O O Si O O O O O O Si O O O O O O O Si O O Si O O O O O Hf O O Hf O O O O O Hf Hf Hf O Hf O O O O Hf O O O Hf O O Hf Hf O O O O O O O Hf O O O Hf Hf Hf O O O O O O O O Hf O O O Hf Hf Hf O Hf O Hf O O Hf O O O O Hf Hf Hf O O O O O Li O In In Li", "tags": "01011101001011010000100101111100011100000000010100001111011111011111100021121221221111222221221111221121121221112112212122112112122221121122122111111111", "positions_angstrom": [[8.918, 8.432, 8.303], [3.089, 0.03, 12.215], [9.775, 1.052, 7.069], [8.005, 10.377, 9.986], [9.529, 8.584, 11.013], [5.503, 0.504, 10.841], [4.837, 8.443, 7.901], [0.234, 6.605, 11.954], [6.283, 1.078, 8.516], [0.777, 1.049, 6.482], [6.338, 8.229, 11.899], [5.702, 6.305, 5.472], [0.83, 0.206, 10.785], [4.965, 6.496, 9.874], [7.134, 6.383, 6.344], [1.45, 0.08, 12.26], [3.78, 4.45, 5.217], [2.109, 9.531, 5.357], [1.842, 8.138, 6.198], [5.511, 2.351, 7.871], [9.312, 7.861, 13.75], [2.535, 3.349, 7.171], [4.111, 5.93, 5.868], [8.785, 3.377, 10.328], [6.579, 3.515, 7.648], [0.85, 9.159, 12.805], [0.468, 1.416, 9.816], [3.54, 5.668, 11.845], [10.19, 8.052, 12.407], [8.436, 8.824, 9.851], [4.159, 5.885, 7.492], [8.142, 3.76, 7.37], [2.794, 3.078, 8.74], [5.207, 3.299, 12.612], [2.658, 4.317, 11.515], [10.243, 5.105, 12.3], [8.94, 2.442, 6.77], [2.239, 0.499, 6.055], [9.228, 8.556, 6.712], [8.087, 7.658, 5.943], [5.133, 6.892, 8.335], [8.111, 5.044, 6.345], [3.501, 2.99, 5.906], [4.367, 2.756, 8.94], [4.866, 2.257, 6.396], [10.169, 2.578, 10.566], [2.849, 6.98, 5.549], [5.682, 4.251, 11.315], [3.508, 9.333, 8.23], [3.264, 0.193, 7.336], [6.653, 6.576, 7.887], [2.259, 8.384, 7.767], [7.084, 8.103, 10.437], [1.127, 4.298, 12.024], [3.598, 3.151, 12.215], [4.215, 10.073, 11.129], [0.204, 7.961, 6.255], [2.535, 4.217, 9.873], [7.525, 2.348, 10.542], [6.069, 6.656, 12.293], [4.773, 8.715, 11.789], [0.942, 1.25, 13.215], [8.663, 4.085, 8.881], [6.839, 0.962, 10.028], [3.441, 9.74, 9.764], [8.96, 4.563, 11.411], [5.084, 5.766, 11.308], [1.86, 1.854, 9.168], [2.452, 7.151, 14.22], [9.102, 10.183, 6.46], [2.8, 1.732, 5.124], [9.939, 0.973, 8.689], [0.441, 7.91, 21.266], [5.649, 10.106, 17.963], [1.974, 2.894, 16.905], [7.441, 2.662, 21.269], [2.163, 5.13, 18.044], [2.194, 3.956, 21.641], [3.941, 1.187, 19.879], [7.503, 10.432, 15.886], [0.439, 9.162, 19.683], [3.941, 2.661, 21.267], [6.61, 0.375, 14.09], [1.094, 9.708, 16.797], [3.053, 8.615, 16.62], [10.817, 4.011, 17.53], [9.191, 1.517, 21.693], [3.941, 6.438, 19.881], [7.442, 6.437, 19.881], [9.189, 9.206, 21.641], [9.191, 5.325, 20.168], [9.11, 10.412, 17.948], [0.442, 6.44, 19.877], [2.19, 1.515, 21.691], [1.393, 2.129, 15.048], [5.891, 4.173, 13.845], [5.764, 1.84, 12.987], [8.869, 1.431, 16.45], [3.941, 7.911, 21.268], [5.69, 1.515, 21.692], [10.505, 0.479, 15.687], [4.579, 2.221, 17.069], [0.44, 1.188, 19.88], [2.314, 0.178, 18.079], [2.44, 0.254, 15.454], [5.692, 6.765, 21.693], [4.056, 0.383, 16.953], [7.44, 9.161, 19.684], [0.44, 3.912, 19.686], [7.708, 5.279, 15.679], [7.484, 9.283, 17.531], [9.343, 6.829, 15.523], [7.442, 7.91, 21.268], [7.86, 7.652, 16.603], [10.608, 8.114, 16.324], [5.687, 3.956, 21.642], [9.187, 3.957, 21.643], [5.704, 4.893, 18.016], [7.441, 1.188, 19.881], [8.339, 1.536, 14.067], [9.193, 6.765, 21.693], [5.691, 0.075, 20.168], [0.367, 5.509, 16.086], [2.129, 3.851, 14.373], [3.941, 3.911, 19.683], [3.832, 3.946, 17.596], [7.571, 4.144, 17.591], [2.19, 0.075, 20.166], [9.17, 5.285, 18.03], [5.691, 5.325, 20.169], [5.69, 9.205, 21.641], [9.189, 0.076, 20.168], [7.44, 3.91, 19.685], [5.225, 7.74, 14.841], [3.59, 8.708, 14.73], [2.189, 9.206, 21.639], [7.292, 2.745, 16.189], [9.182, 2.731, 17.968], [3.941, 9.16, 19.684], [0.441, 2.661, 21.269], [2.184, 5.551, 15.277], [2.19, 5.326, 20.169], [2.19, 6.765, 21.693], [9.588, 5.06, 13.777], [7.003, 9.314, 12.892], [4.91, 10.403, 15.079], [4.02, 5.215, 16.012], [9.83, 0.353, 13.881], [10.129, 2.979, 15.637], [5.791, 5.854, 15.08], [8.136, 3.613, 14.344], [3.704, 7.888, 18.272]]}, "run_times": ["melt and quench of 2 cells with the learned potential PET-MAD, 64 runs (152 atoms): 3,425 to 6,943 s each on 4 vCPUs (AMD EPYC, Intel Xeon).", "r²SCAN relaxation, 128 runs (152 atoms): 103 to 882 s each on 16 vCPUs (AMD EPYC, Intel Xeon).", "HSE06 single point, 4 runs (152 atoms): 341 to 690 s each on 16 vCPUs (AMD EPYC, Intel Xeon)."]}